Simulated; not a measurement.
{"formula": "NaYCoWO6", "space_group": "P2_1", "property": "orbital make-up of the electronic states", "method": {"name": "r²SCAN+U (U = 2.3 eV on Co and 3 eV on W), with Löwdin's projections of the states", "program": "our DFT code", "known_error": "In our tests on eleven compounds of Cr to Ni, VASP's U, which acts on other orbitals than our DFT code's, gave the d states 1 to 9 points more of the valence edge, in one made the lowest empty state another band's, and moved the d states' centre up by up to 0.4 eV and the anion's p down by up to 0.6 in the five where those were compared, while another choice of orbitals often changes a share by 10 to 60% of itself."}, "notes": ["Our DFT code projects the states on free atoms' orbitals, made orthogonal by Löwdin's method, and our own script averages over energy, so counts and shares are approximate.", "A shell's centre is the mean energy of the middle 80% of its filled states, over all its element's atoms, and its marks are the means around their 10% and 90% points. Its count includes its share of the bonds, so a formally empty shell has one too.", "What a shell has below the lowest energy that is counted, as in the 2s bands of N, O and F, is left out, so its count can be short.", "Energies are from the valence-band top, and states are counted down to −12 eV. A shell may have gaps between its marks, so its centre is a mean and needn't be a level. Weight in a distant band can pull a mark far out, and the centre too.", "The U lowers the filled states of the shell that it acts on and raises the empty ones, so these figures depend on its size.", "The shares of the highest filled and the lowest empty state are means over any states that are degenerate with them. Those within 0.3 eV can differ, since a flatter band nearby can outweigh that state.", "The rest of the states lies in shells that aren't named, such as most elements' outer s, or in no orbital, as between the atoms. Most metals' empty p shells aren't projected on, so their neighbours' counts and shares take in part of that weight.", "The d shell of Y is wide enough to take in part of the neighbours' states, so its weight in the filled states can be too high.", "These states are calculated without spin–orbit coupling, which would split W 5d.", "The remaining notes are on the crystal's structure and ground state.", "In our tests on oxides, the gap in r²SCAN with a U missed measured ones by 0.5 eV on average, and was about as often too wide as too narrow.", "r²SCAN+U can choose the wrong magnetic order, or give one to a crystal that really has none."], "caution": "The crystal's structure or ground state is in some doubt; see the notes after the results.", "values": {"filled_shells": {"Y 4d": {"electrons_per_atom": 1.1, "centre_eV": -3.47, "lower_mark_eV": -5.7, "upper_mark_eV": -1.5}, "Co 3d": {"electrons_per_atom": 7.2, "centre_eV": -2.53, "lower_mark_eV": -5.3, "upper_mark_eV": -0.2}, "W 5d": {"electrons_per_atom": 3.0, "centre_eV": -4.97, "lower_mark_eV": -6.0, "upper_mark_eV": -3.0}, "O 2p": {"electrons_per_atom": 5.0, "centre_eV": -3.05, "lower_mark_eV": -5.5, "upper_mark_eV": -1.1}}, "shares_within_0.3_eV_of_the_valence_band_top_percent": {"Co 3d": 63, "O 2p": 35, "W 5d": 1, "Y 4d": 1, "the rest": 1}, "shares_within_0.3_eV_of_the_conduction_band_bottom_percent": {"W 5d": 41, "Co 3d": 36, "O 2p": 15, "Y 4d": 2, "the rest": 5}, "shares_of_the_highest_filled_state_percent": {"Co 3d": 55, "O 2p": 43, "Y 4d": 1, "the rest": 2}, "shares_of_the_lowest_empty_state_percent": {"Co 3d": 42, "W 5d": 40, "O 2p": 13, "Y 4d": 1, "the rest": 4}}, "structure": {"cell": {"a": 5.344, "b": 5.535, "c": 7.78, "beta": 90.23}, "sites": [["Na", "2a", 0.2461, 0, 0.0012], ["Y", "2a", 0.2656, 0.105, 0.5007], ["Co", "2a", 0.2496, 0.5453, 0.7508], ["W", "2a", 0.2393, 0.5398, 0.235], ["O", "2a", 0.0542, 0.2174, 0.7796], ["O", "2a", 0.0787, 0.2407, 0.214], ["O", "2a", 0.1418, 0.5025, 0.4945], ["O", "2a", 0.3312, 0.5733, 0.0118], ["O", "2a", 0.4364, 0.8172, 0.3166], ["O", "2a", 0.4668, 0.846, 0.6861]], "relaxed_in": "r²SCAN+U (U = 2.3 eV on Co and 3 eV on W)", "starting_structure": "a calculated one from the Open Quantum Materials Database"}, "ground_state": {"method": "r²SCAN+U", "program": "our DFT code", "energy_above_hull_meV_per_atom": 1, "magnetic_order": "antiferromagnetic"}, "notes_on_the_results": {"notes": ["The remaining notes are on the crystal's structure and ground state.", "The electrons with a U may settle in several states, and this is the lowest that a search found in this cell."]}, "run_times": {"this_property": ["Our DFT code, r²SCAN+U single point with density of states (40 atoms, 45 k-points, 490-point k-mesh for the density of states, spin-polarised): 6.2 min on 16 vCPUs (AMD EPYC)."]}}